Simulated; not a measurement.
{"formula": "CdFe2O4", "space_group": "Fd-3m", "property": "relaxed structure and ground state", "method": {"name": "B3LYP", "program": "dft", "in_general": "The crystal is relaxed with density functional theory in a plane-wave PAW code, using B3LYP, a hybrid functional that was fitted to molecules, with a fifth of exact exchange, with spin. DFT starts from a learned potential's guess (PET-MAD or PET-OMat) where that lies near the starting structure, and from the starting structure too where the guess goes far. A few collinear magnetic orders are tried wherever a moment survives, and the relaxation keeps the starting symmetry unless such an order lowers it. All this is at 0 K, for perfectly ordered crystals, without zero-point energy, spin–orbit coupling, a Hubbard U or long-range dispersion forces. Here r²SCAN relaxes each crystal first and searches its magnetic orders. B3LYP then relaxes it again on a coarser k-mesh, and its energy is corrected to the usual mesh by the change that r²SCAN shows between the two. In HSE06, where we tested it, that leaves an error of about 2 meV per atom in an insulator, and up to 20 in a metal. Where both functionals give a crystal no moments and a gap of over 0.15 eV, and r²SCAN shows that the coarser mesh displaces its structure, that is corrected in the same way."}, "structure": {"origin_choice": 2, "cell": {"a": 8.791}, "sites": [["Cd", "8a", 0.125, 0.125, 0.125], ["Fe", "16d", 0.5, 0.5, 0.5], ["O", "32e", 0.2675, 0.2675, 0.2675]], "relaxed_in": "B3LYP", "starting_structure": "a calculated one from the Materials Project", "before_relaxation": {"space_group": "Fd-3m", "origin_choice": 2, "cell": {"a": 8.736}, "sites": [["Cd", "8a", 0.125, 0.125, 0.125], ["Fe", "16d", 0.5, 0.5, 0.5], ["O", "32e", 0.2672, 0.2672, 0.2672]]}}, "values": {"volume_Å3_per_atom": 12.13, "density_g_per_cm3": 5.63, "formation_energy_eV_per_atom": -1.595, "band_gap_eV": 3.31, "least_direct_gap_eV": 3.38, "magnetic_order": "antiferromagnetic", "net_spin_moment_μB_per_formula_unit": 0.0, "largest_atomic_spin_moment_μB": 4.0}, "notes_on_the_results": {"notes": ["Relaxed CdFe₂O₄: space group Fd-3m, 14 atoms in the primitive cell, 12.13 Å³ per atom, 5.63 g/cm³", "Neighbours: Cd has 4 O at 2.17 Å [CdO₄ tetrahedron]. Fe has 6 O at 2.06 Å [FeO₆ octahedron, angles 81 to 99°]. O has 3 Fe at 2.06 Å and 1 Cd at 2.17 Å. The shortest Fe–Fe distance is 3.11 Å, Cd–Fe 3.64 Å and Cd–Cd 3.81 Å.", "Formation energy: −1.595 eV per atom, from hcp Cd (space group P6_3/mmc), ferromagnetic bcc Fe (space group Im-3m) and O₂ molecules.", "Magnetism: antiferromagnetic, with no net moment. Spins are opposed in 2/3 of the Fe–Fe pairs at 3.11 Å. The spins form (210) layers 1.0 Å apart, two up and two down. The moments within atomic spheres, whose radii are about 0.4 of each atom's shortest bond and so grow with it, are Fe ±4.00, O ±0.10 μB. r²SCAN searched the magnetic orders from six collinear starts, and its best with opposed spins was then relaxed in B3LYP, as were parallel spins. In B3LYP it lies 18.7 meV per Fe below them. In r²SCAN itself, the best order with opposed spins lies 56 meV per Fe below parallel spins.", "This order strains the crystal by up to 0.4%, which is averaged out in the structure above.", "r²SCAN had relaxed the crystal to 11.80 Å³ per atom.", "Band gap (B3LYP): 3.31 eV, indirect. The least direct gap is 3.38 eV. That is in the zone of the magnetic cell, which is twice as large as the crystal's primitive cell and folds its bands. On this structure r²SCAN's gap is 1.49 eV, and its least direct gap is 1.56 eV."]}, "run_times": {"this_calculation": ["r²SCAN single point, 12 runs: from 6 s (14 atoms, 4×4×4 k-mesh, light settings) to 26 s (28 atoms, 32 k-points, spin-polarised) on 4 vCPUs, summing to 2.8 min.", "r²SCAN single point, 2 runs (28 atoms, 108 k-points, spin-polarised): 12 to 25 s each on 16 vCPUs (AMD EPYC).", "r²SCAN relaxation, 2 runs (spin-polarised, 5 steps): 5 s (14 atoms, 5×5×5 k-mesh) and 15 s (28 atoms, 36 k-points) on 16 vCPUs.", "B3LYP single point (28 atoms, 32 k-points, spin-polarised): 66 s on 32 vCPUs (Intel Xeon).", "B3LYP single point (14 atoms, 4×4×4 k-mesh, spin-polarised): 32 s on 16 vCPUs (Intel Xeon).", "PBEsol+U single point, 2 runs (spin-polarised): 5 s (14 atoms, 16 k-points) and 8 s (28 atoms, 8 k-points) on 4 vCPUs (AMD EPYC).", "B3LYP single point (28 atoms, 32 k-points, spin-polarised): 2.5 min on 32 vCPUs (AMD EPYC).", "B3LYP single point (14 atoms, 4×4×4 k-mesh, spin-polarised): 54 s on 16 vCPUs (Intel Xeon).", "B3LYP relaxation (28 atoms, 32 k-points, spin-polarised, 5 steps): 88 s on 32 vCPUs (AMD EPYC).", "B3LYP relaxation (14 atoms, 4×4×4 k-mesh, spin-polarised, 5 steps): 1.9 min on 16 vCPUs (Intel Xeon).", "r²SCAN single point with band energies, 3 runs (28 atoms, 108 k-points, spin-polarised): from 21 s (bands at 12 k-points) to 38 s (bands at 42 k-points) on 16 vCPUs, summing to 89 s.", "B3LYP single point with band energies (28 atoms, 32 k-points, bands at 1 k-point, spin-polarised): 1.9 min on 16 vCPUs (Intel Xeon).", "Together these used 4.9 vCPU-hours."]}}